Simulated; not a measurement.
{"formula": "YRuSb2", "space_group": "P4/nmm", "property": "plasma frequency and Fermi velocity", "method": {"name": "r²SCAN", "program": "The DFT code and BoltzTraP2 26.3.1", "known_error": "In our tests on 28 metals, its plasma frequencies missed the measured ones by 13% in the median and were mostly too high, most of all in the magnets Fe and FeSn, at 1.7 and 2.6 times the measured."}, "notes": ["BoltzTraP2 interpolated the bands from 720 irreducible k-points. The sums over the Fermi surface are at 300 K, without spin–orbit coupling. The plasma frequency is Drude's, unscreened. All electrons are taken to have one mean free path λ, which isn't calculated. Correlations that make electrons heavier are left out."], "structure": {"origin_choice": 2, "cell": {"a": 4.384, "c": 9.589}, "sites": [["Y", "2c", 0.25, 0.25, 0.244], ["Ru", "2a", 0.75, 0.25, 0], ["Sb", "2b", 0.75, 0.25, 0.5], ["Sb", "2c", 0.25, 0.25, 0.8515]], "relaxed_in": "r²SCAN", "starting_structure": "a calculated one from the Alexandria database"}, "values": {"plasma_frequency_eV": 4.62, "rms_fermi_velocity_1e5_m_per_s": 7.62, "resistivity_times_mean_free_path_1e-16_ohm_m2": 19.5, "lowest_plasma_frequency_eV": 2.54, "highest_plasma_frequency_eV": 5.36, "resistivity_times_mean_free_path_along_best_axis_1e-16_ohm_m2": 15.4, "resistivity_times_mean_free_path_along_worst_axis_1e-16_ohm_m2": 42.2}, "ground_state": {"method": "r²SCAN", "program": "dft", "energy_above_hull_meV_per_atom": 83, "magnetic_order": "none"}, "notes_on_the_results": {"notes": ["The plasma frequency is 5.36 eV in the ab plane and 2.54 along c, with a root mean square of 4.62. On their own k-mesh, these sums have 0.32 states per eV and atom at the Fermi level.", "The resistivity times λ is 15.4 × 10⁻¹⁶ Ω m² in the ab plane and 42.2 along c, with a harmonic mean of 19.5."]}, "run_times": {"this_property": ["r²SCAN single point with band energies, 2 runs (8 atoms, 256 k-points): 14 s (bands at 50 k-points) and 18 s (bands at 126 k-points) on 4 vCPUs (AMD EPYC).", "r²SCAN single point with band energies, 5 runs (8 atoms, 256 k-points): from 10 s (bands at 288 k-points) to 17 s (bands at 720 k-points) on 16 vCPUs (AMD EPYC), summing to 70 s.", "BoltzTraP2, band interpolation and Boltzmann transport, 4 runs (8 atoms): from 6 s (6 bands, 50 irreducible k-points) to 11 s (7 bands, 720 irreducible k-points) on 4 vCPUs (Intel Xeon), summing to 33 s.", "Together these used 23 vCPU-minutes."]}}